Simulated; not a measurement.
{"series": "On oxides, a metal atom takes 3 CH₃COO", "what_changes": "the surface", "about": "These values are gathered from the members' own records, and the series may have further members that aren't given here. A pair of members is compared in the methods that have both. The methods disagree on it if two put it in opposite orders, each by more than any stated margin, and it's otherwise too close to tell if one is within that margin. Signs are counted likewise. A percentage is null where the mean size is within the margin. Agreement between methods doesn't show that they're right.", "quantities": [{"quantity": "the energy to take up the last ligand from its acid, in eV", "methods_and_checks": ["A model of a step in thermal atomic layer etching. Materials and reagents are varied systematically, so this pair needn't be a known or workable etch. Each value is the energy of its equation's right side less the left, so a large positive one is a very unfavourable step. What isn't in square brackets is a gas. Each gas is the one written molecule, though some would condense or form dimers, as those of Al and Ga do strongly. Plane-wave PAW DFT, with no zero-point terms. Learned potentials proposed the structures, r²SCAN+rVV10 converged them, and any other method is a single point on those. RPBE has no dispersion term, so can put a state that dispersion binds, as it does a large adsorbed molecule, far too high. This sort missed our check against whether acetylacetone etches oxide powders continuously, a little or not at all, which tests only an order. Over 9 cases, the energy of an atom's whole removal from one flat face in r²SCAN+rVV10 put 7 of 20 like pairs (35%) in the measured order, where the mark was 75% and chance gives 50%. So these energies alone don't tell which oxides an acid etches. No other acid was tested. Split afterwards, 4 of 6 pairs of one valence were right, but only 3 of the other 14. The likely reason is that these energies lack the entropy of the gas that is used up, and so favour a metal that takes more ligands. With two or more ligands on the atom, one search alone can miss a far lower form. "], "members": [{"member": "amorphous SiO₂ with 1.4 free OH per nm²", "note": "[Si with 2 CH₃COO, 2 H] + CH₃COOH → [Si with 3 CH₃COO, 3 H]. With 2 CH₃COO, 1 of the surface's own O has changed site. That state's energy includes this, on which the methods can differ much. With 3 CH₃COO, 1 of the surface's own O has changed site. That state's energy includes this, on which the methods can differ much. With 3 CH₃COO, the Si atom has moved 2.7 Å from its site, and is already partly removed. By a learned potential, the surface with 3 CH₃COO on its Si atom and 3 H on its O atoms is metastable by about 1.1 eV. The reacting Si is in a strained three-membered ring, so it's probably more reactive than most of a silica surface. The whole face can rebuild to a lower form. Its own record lists a doubt.", "r²SCAN+rVV10": -0.56, "HSE06-D3(BJ)": -0.56, "rev-vdW-DF2": -0.54, "RPBE": -0.6, "ωB97M-V": -0.57}, {"member": "bare Cr₂O₃(01-12)", "note": "[Cr with 2 CH₃COO, 2 H] + CH₃COOH → [Cr with 3 CH₃COO, 3 H]. With 2 CH₃COO, 1 of the surface's own O has changed site. That state's energy includes this, on which the methods can differ much. With 3 CH₃COO, the Cr atom has moved 2.1 Å from its site, and is already partly removed. By a learned potential, the surface with 2 CH₃COO on its Cr atom and 2 H on its O atoms is metastable by about 0.7 eV. Its own record lists a doubt.", "r²SCAN+rVV10": -2.5, "HSE06-D3(BJ)": -2.4, "rev-vdW-DF2": -2.06, "RPBE": -1.26, "ωB97M-V": -2.63}, {"member": "bare amorphous Al₂O₃", "note": "[Al with 2 CH₃COO, 2 H] + CH₃COOH → [Al with 3 CH₃COO, 3 H]. With 2 CH₃COO, 1 proton lies under the surface, and no way there was calculated. So that state's energy isn't that of binding on top. With 2 CH₃COO, 1 of the surface's own O has changed site. That state's energy includes this, on which the methods can differ much. With 3 CH₃COO, 1 proton lies under the surface, and no way there was calculated. So that state's energy isn't that of binding on top. With 3 CH₃COO, 1 of the surface's own O has changed site. That state's energy includes this, on which the methods can differ much. Its own record lists a doubt.", "r²SCAN+rVV10": -1.6, "HSE06-D3(BJ)": -1.49, "rev-vdW-DF2": -1.27, "RPBE": -0.4, "ωB97M-V": -1.57}, {"member": "bare amorphous HfO₂", "note": "[Hf with 2 CH₃COO, 2 H] + CH₃COOH → [Hf with 3 CH₃COO, 3 H]. With 3 CH₃COO, 1 of the surface's own O has changed site. That state's energy includes this, on which the methods can differ much. By a learned potential, the surface with 3 CH₃COO on its Hf atom and 3 H on its O atoms is metastable by about 0.4 eV. Its own record lists a doubt.", "r²SCAN+rVV10": -1.44, "HSE06-D3(BJ)": -1.27, "rev-vdW-DF2": -1.09, "ωB97M-V": -1.43}, {"member": "bare anatase TiO₂(101)", "note": "[Ti with 2 CH₃COO, 2 H] + CH₃COOH → [Ti with 3 CH₃COO, 3 H]. With 2 CH₃COO, 1 of the surface's own O has changed site. That state's energy includes this, on which the methods can differ much. With 3 CH₃COO, 1 of the surface's own O has changed site. That state's energy includes this, on which the methods can differ much. By a learned potential, the surface with 3 CH₃COO on its Ti atom and 3 H on its O atoms is metastable by about 0.5 eV.", "r²SCAN+rVV10": -0.82, "HSE06-D3(BJ)": -0.67, "rev-vdW-DF2": -0.52, "RPBE": 0.62, "ωB97M-V": -0.77}, {"member": "bare bixbyite In₂O₃(111)", "note": "[In with 2 CH₃COO, 2 H] + CH₃COOH → [In with 3 CH₃COO, 3 H]. With 2 CH₃COO, 1 of the surface's own O has changed site. That state's energy includes this, on which the methods can differ much. With 3 CH₃COO, 2 of the surface's own O have changed site. That state's energy includes this, on which the methods can differ much. By a learned potential, the surface with 3 CH₃COO on its In atom and 3 H on its O atoms is metastable by about 1.0 eV.", "r²SCAN+rVV10": -1.34, "HSE06-D3(BJ)": -1.17, "rev-vdW-DF2": -0.94, "RPBE": 0.06, "ωB97M-V": -1.37}, {"member": "bare bixbyite Sc₂O₃(111)", "note": "[Sc with 2 CH₃COO, 2 H] + CH₃COOH → [Sc with 3 CH₃COO, 3 H]. With 2 CH₃COO, 1 of the surface's own O has changed site. That state's energy includes this, on which the methods can differ much. With 3 CH₃COO, 2 of the surface's own O have changed site. That state's energy includes this, on which the methods can differ much. By a learned potential, the surface with 3 CH₃COO on its Sc atom and 3 H on its O atoms is metastable by about 0.8 eV.", "r²SCAN+rVV10": -1.97, "HSE06-D3(BJ)": -1.79, "rev-vdW-DF2": -1.65, "RPBE": -0.47, "ωB97M-V": -2.03}, {"member": "bare bixbyite Y₂O₃(111)", "note": "No reliable value was found."}, {"member": "bare hexagonal La₂O₃(0001)", "note": "[La with 2 CH₃COO, 2 H] + CH₃COOH → [La with 3 CH₃COO, 3 H].", "r²SCAN+rVV10": -2.27, "HSE06-D3(BJ)": -2.31, "rev-vdW-DF2": -2.01, "RPBE": -1.2, "ωB97M-V": -2.37}, {"member": "bare monoclinic HfO₂(-111)", "note": "[Hf with 2 CH₃COO, 2 H] + CH₃COOH → [Hf with 3 CH₃COO, 3 H]. With 2 CH₃COO, 1 of the surface's own O has changed site. That state's energy includes this, on which the methods can differ much. With 3 CH₃COO, 1 of the surface's own O has changed site. That state's energy includes this, on which the methods can differ much. With 3 CH₃COO, a ligand is mainly bonded to a neighbouring Hf atom. By a learned potential, the surface with 2 CH₃COO on its Hf atom and 2 H on its O atoms is metastable by about 1.0 eV.", "r²SCAN+rVV10": -2.03, "HSE06-D3(BJ)": -1.88, "rev-vdW-DF2": -1.69, "RPBE": -0.47, "ωB97M-V": -2.12}, {"member": "bare monoclinic ZrO₂(-111)", "note": "[Zr with 2 CH₃COO, 2 H] + CH₃COOH → [Zr with 3 CH₃COO, 3 H]. With 2 CH₃COO, 1 of the surface's own O has changed site. That state's energy includes this, on which the methods can differ much. With 3 CH₃COO, 1 of the surface's own O has changed site. That state's energy includes this, on which the methods can differ much. With 3 CH₃COO, a ligand is mainly bonded to a neighbouring Zr atom. By a learned potential, the surface with 2 CH₃COO on its Zr atom and 2 H on its O atoms is metastable by about 0.6 eV.", "r²SCAN+rVV10": -1.95, "HSE06-D3(BJ)": -1.93, "rev-vdW-DF2": -1.7, "RPBE": -0.6, "ωB97M-V": -2.01}, {"member": "bare rutile SnO₂(110)", "note": "[Sn with 2 CH₃COO, 2 H] + CH₃COOH → [Sn with 3 CH₃COO, 3 H]. With 3 CH₃COO, 1 proton lies under the surface, and no way there was calculated. So that state's energy isn't that of binding on top. With 3 CH₃COO, 1 of the surface's own O has changed site. That state's energy includes this, on which the methods can differ much. By a learned potential, the surface with 3 CH₃COO on its Sn atom and 3 H on its O atoms is metastable by about 1.1 eV. Its own record lists a doubt.", "r²SCAN+rVV10": -0.77, "HSE06-D3(BJ)": -0.53, "rev-vdW-DF2": -0.67, "RPBE": 0.01, "ωB97M-V": -0.68}, {"member": "bare rutile TiO₂(110)", "note": "[Ti with 2 CH₃COO, 2 H] + CH₃COOH → [Ti with 3 CH₃COO, 3 H]. With 3 CH₃COO, the Ti atom has moved 2.2 Å from its site, and is already partly removed. By a learned potential, the surface with 2 CH₃COO on its Ti atom and 2 H on its O atoms is metastable by about 1.2 eV. Its own record lists a doubt.", "r²SCAN+rVV10": -0.75, "HSE06-D3(BJ)": -0.73, "rev-vdW-DF2": -0.63, "RPBE": -0.09, "ωB97M-V": -0.72}, {"member": "bare α-Al₂O₃(0001)", "note": "[Al with 2 CH₃COO, 2 H] + CH₃COOH → [Al with 3 CH₃COO, 3 H]. With 2 CH₃COO, 1 of the surface's own O has changed site. That state's energy includes this, on which the methods can differ much. With 2 CH₃COO, the Al atom has moved 2.8 Å from its site. With 3 CH₃COO, the Al atom has moved 5.6 Å from its site. Its own record lists a doubt.", "r²SCAN+rVV10": -2.79, "HSE06-D3(BJ)": -2.67, "rev-vdW-DF2": -2.52, "RPBE": -1.99, "ωB97M-V": -2.75}, {"member": "bare β-Ga₂O₃(010)", "note": "[Ga with 2 CH₃COO, 2 H] + CH₃COOH → [Ga with 3 CH₃COO, 3 H]. With 2 CH₃COO, 1 of the surface's own O has changed site. That state's energy includes this, on which the methods can differ much. With 3 CH₃COO, 1 of the surface's own O has changed site. That state's energy includes this, on which the methods can differ much. With 3 CH₃COO, the Ga atom has moved 3.8 Å from its site, and is already partly removed. By a learned potential, the surface with 2 CH₃COO on its Ga atom and 2 H on its O atoms is metastable by about 0.3 eV. The whole face can rebuild to a lower form.", "r²SCAN+rVV10": -2.04, "HSE06-D3(BJ)": -1.91, "rev-vdW-DF2": -1.77, "RPBE": -1.21, "ωB97M-V": -1.94}]}, {"quantity": "the energy for the atom to leave with its ligands, in eV", "methods_and_checks": ["A model of a step in thermal atomic layer etching. Materials and reagents are varied systematically, so this pair needn't be a known or workable etch. Each value is the energy of its equation's right side less the left, so a large positive one is a very unfavourable step. What isn't in square brackets is a gas. Each gas is the one written molecule, though some would condense or form dimers, as those of Al and Ga do strongly. Plane-wave PAW DFT, with no zero-point terms. Learned potentials proposed the structures, r²SCAN+rVV10 converged them, and any other method is a single point on those. RPBE has no dispersion term, so can put a state that dispersion binds, as it does a large adsorbed molecule, far too high. This sort missed our check against whether acetylacetone etches oxide powders continuously, a little or not at all, which tests only an order. Over 9 cases, the energy of an atom's whole removal from one flat face in r²SCAN+rVV10 put 7 of 20 like pairs (35%) in the measured order, where the mark was 75% and chance gives 50%. So these energies alone don't tell which oxides an acid etches. No other acid was tested. Split afterwards, 4 of 6 pairs of one valence were right, but only 3 of the other 14. The likely reason is that these energies lack the entropy of the gas that is used up, and so favour a metal that takes more ligands. With two or more ligands on the atom, one search alone can miss a far lower form. "], "members": [{"member": "bare Cr₂O₃(01-12)", "note": "[Cr with 3 CH₃COO, 3 H] → [vacancy, 3 H] + Cr(CH₃COO)₃. With 3 CH₃COO, the Cr atom has moved 2.1 Å from its site, and is already partly removed. By a learned potential, the surface with 3 CH₃COO on its Cr atom and 3 H on its O atoms is metastable by about 0.6 eV. Its own record lists a doubt.", "r²SCAN+rVV10": 6.09, "HSE06-D3(BJ)": 5.99, "rev-vdW-DF2": 5.15, "RPBE": 2.65, "ωB97M-V": 6.45}, {"member": "bare amorphous Al₂O₃", "note": "[Al with 3 CH₃COO, 3 H] → [vacancy, 3 H] + Al(CH₃COO)₃. With 3 CH₃COO, 1 proton lies under the surface, and no way there was calculated. So that state's energy isn't that of binding on top. With 3 CH₃COO, 1 of the surface's own O has changed site. That state's energy includes this, on which the methods can differ much. Around the vacancy, 1 of the surface's own O has changed site. That state's energy includes this, on which the methods can differ much. Its own record lists a doubt.", "r²SCAN+rVV10": 4.52, "HSE06-D3(BJ)": 4.48, "rev-vdW-DF2": 4.06, "RPBE": 2.29, "ωB97M-V": 4.63}, {"member": "bare bixbyite In₂O₃(111)", "note": "[In with 3 CH₃COO, 3 H] → [vacancy, 3 H] + In(CH₃COO)₃. With 3 CH₃COO, 2 of the surface's own O have changed site. That state's energy includes this, on which the methods can differ much. By a learned potential, the surface with 3 CH₃COO on its In atom and 3 H on its O atoms is metastable by about 1.0 eV.", "r²SCAN+rVV10": 4.4, "HSE06-D3(BJ)": 4.16, "rev-vdW-DF2": 3.32, "ωB97M-V": 4.66}, {"member": "bare bixbyite Sc₂O₃(111)", "note": "[Sc with 3 CH₃COO, 3 H] → [vacancy, 3 H] + Sc(CH₃COO)₃. With 3 CH₃COO, 2 of the surface's own O have changed site. That state's energy includes this, on which the methods can differ much. By a learned potential, the surface with 3 CH₃COO on its Sc atom and 3 H on its O atoms is metastable by about 0.8 eV.", "r²SCAN+rVV10": 5.72, "HSE06-D3(BJ)": 5.83, "rev-vdW-DF2": 4.99, "RPBE": 2.24, "ωB97M-V": 6.07}, {"member": "bare bixbyite Y₂O₃(111)", "note": "[Y with 3 CH₃COO, 3 H] → [vacancy, 3 H] + Y(CH₃COO)₃. With 3 CH₃COO, 2 of the surface's own O have changed site. That state's energy includes this, on which the methods can differ much. By a learned potential, the surface with 3 CH₃COO on its Y atom and 3 H on its O atoms is metastable by about 0.2 eV.", "r²SCAN+rVV10": 7.03, "HSE06-D3(BJ)": 6.99, "rev-vdW-DF2": 6.3, "RPBE": 3.65, "ωB97M-V": 7.39}, {"member": "bare hexagonal La₂O₃(0001)", "note": "[La with 3 CH₃COO, 3 H] → [vacancy, 3 H] + La(CH₃COO)₃.", "r²SCAN+rVV10": 4.96, "HSE06-D3(BJ)": 5.17, "rev-vdW-DF2": 4.2, "RPBE": 1.13, "ωB97M-V": 5.2}, {"member": "bare α-Al₂O₃(0001)", "note": "[Al with 3 CH₃COO, 3 H] → [vacancy, 3 H] + Al(CH₃COO)₃. With 3 CH₃COO, the Al atom has moved 5.6 Å from its site. Its own record lists a doubt.", "r²SCAN+rVV10": 6.44, "HSE06-D3(BJ)": 6.55, "rev-vdW-DF2": 5.91, "RPBE": 4.2, "ωB97M-V": 6.48}, {"member": "bare β-Ga₂O₃(010)", "note": "[Ga with 3 CH₃COO, 3 H] → [vacancy, 3 H] + Ga(CH₃COO)₃. With 3 CH₃COO, 1 of the surface's own O has changed site. That state's energy includes this, on which the methods can differ much. With 3 CH₃COO, the Ga atom has moved 3.8 Å from its site, and is already partly removed. Around the vacancy, 1 of the surface's own O has changed site. That state's energy includes this, on which the methods can differ much. By a learned potential, the surface with 3 CH₃COO on its Ga atom and 3 H on its O atoms is metastable by about 0.2 eV. The whole face can rebuild to a lower form.", "r²SCAN+rVV10": 5.17, "HSE06-D3(BJ)": 5.09, "rev-vdW-DF2": 4.3, "RPBE": 2.07, "ωB97M-V": 5.21}]}, {"quantity": "the energy of the whole removal from this site, in eV", "methods_and_checks": ["A model of a step in thermal atomic layer etching. Materials and reagents are varied systematically, so this pair needn't be a known or workable etch. Each value is the energy of its equation's right side less the left, so a large positive one is a very unfavourable step. What isn't in square brackets is a gas. Each gas is the one written molecule, though some would condense or form dimers, as those of Al and Ga do strongly. Plane-wave PAW DFT, with no zero-point terms. Learned potentials proposed the structures, r²SCAN+rVV10 converged them, and any other method is a single point on those. RPBE has no dispersion term, so can put a state that dispersion binds, as it does a large adsorbed molecule, far too high. This sort missed our check against whether acetylacetone etches oxide powders continuously, a little or not at all, which tests only an order. Over 9 cases, the energy of an atom's whole removal from one flat face in r²SCAN+rVV10 put 7 of 20 like pairs (35%) in the measured order, where the mark was 75% and chance gives 50%. So these energies alone don't tell which oxides an acid etches. No other acid was tested. Split afterwards, 4 of 6 pairs of one valence were right, but only 3 of the other 14. The likely reason is that these energies lack the entropy of the gas that is used up, and so favour a metal that takes more ligands. With two or more ligands on the atom, one search alone can miss a far lower form. "], "members": [{"member": "bare Cr₂O₃(01-12)", "note": "[surface] + 3 CH₃COOH → [vacancy, 3 H] + Cr(CH₃COO)₃. Its own record lists a doubt.", "r²SCAN+rVV10": -1.41, "HSE06-D3(BJ)": -1.16, "rev-vdW-DF2": -1.04, "RPBE": -0.75, "ωB97M-V": -1.36}, {"member": "bare amorphous Al₂O₃", "note": "[surface] + 3 CH₃COOH → [vacancy, 3 H] + Al(CH₃COO)₃. Around the vacancy, 1 of the surface's own O has changed site. That state's energy includes this, on which the methods can differ much. Its own record lists a doubt.", "r²SCAN+rVV10": -3.18, "HSE06-D3(BJ)": -2.87, "rev-vdW-DF2": -2.83, "RPBE": -2.24, "ωB97M-V": -3.01}, {"member": "bare bixbyite In₂O₃(111)", "note": "[surface] + 3 CH₃COOH → [vacancy, 3 H] + In(CH₃COO)₃.", "r²SCAN+rVV10": -1.02, "HSE06-D3(BJ)": -0.8, "rev-vdW-DF2": -0.84, "RPBE": -0.74, "ωB97M-V": -0.91}, {"member": "bare bixbyite Sc₂O₃(111)", "note": "[surface] + 3 CH₃COOH → [vacancy, 3 H] + Sc(CH₃COO)₃.", "r²SCAN+rVV10": -0.81, "HSE06-D3(BJ)": -0.52, "rev-vdW-DF2": -0.65, "RPBE": -0.67, "ωB97M-V": -0.71}, {"member": "bare bixbyite Y₂O₃(111)", "note": "[surface] + 3 CH₃COOH → [vacancy, 3 H] + Y(CH₃COO)₃.", "r²SCAN+rVV10": -1.03, "HSE06-D3(BJ)": -0.86, "rev-vdW-DF2": -0.9, "RPBE": -1.1, "ωB97M-V": -0.95}, {"member": "bare hexagonal La₂O₃(0001)", "note": "[surface] + 3 CH₃COOH → [vacancy, 3 H] + La(CH₃COO)₃.", "r²SCAN+rVV10": -1.44, "HSE06-D3(BJ)": -1.28, "rev-vdW-DF2": -1.34, "RPBE": -1.79, "ωB97M-V": -1.44}, {"member": "bare α-Al₂O₃(0001)", "note": "[surface] + 3 CH₃COOH → [vacancy, 3 H] + Al(CH₃COO)₃. Its own record lists a doubt.", "r²SCAN+rVV10": -2.46, "HSE06-D3(BJ)": -2.06, "rev-vdW-DF2": -2.13, "RPBE": -1.68, "ωB97M-V": -2.29}, {"member": "bare β-Ga₂O₃(010)", "note": "[surface] + 3 CH₃COOH → [vacancy, 3 H] + Ga(CH₃COO)₃. Around the vacancy, 1 of the surface's own O has changed site. That state's energy includes this, on which the methods can differ much. The whole face can rebuild to a lower form.", "r²SCAN+rVV10": -3.66, "HSE06-D3(BJ)": -3.4, "rev-vdW-DF2": -3.28, "RPBE": -3.08, "ωB97M-V": -3.51}], "agreement": {"margin": 0.03, "all methods but RPBE": {"on_each_member's_sign": {"agree": 8, "disagree": 0}, "on_each_pair's_order": {"agree": 26, "disagree": 0, "too_close_to_tell": 2}}, "all methods": {"on_each_member's_sign": {"agree": 8, "disagree": 0}, "on_each_pair's_order": {"agree": 23, "disagree": 2, "too_close_to_tell": 3}}, "HSE06-D3(BJ) against r²SCAN+rVV10": {"on_each_member's_sign": {"agree": 8, "disagree": 0}, "on_each_pair's_order": {"agree": 26, "disagree": 0, "too_close_to_tell": 2}, "mean_difference": 0.258, "mean_absolute_difference_as_percent_of_the_mean_size": 13.7, "mean_absolute_difference_in_changes_between_members_as_percent_of_their_mean_size": 7.4}, "rev-vdW-DF2 against r²SCAN+rVV10": {"on_each_member's_sign": {"agree": 8, "disagree": 0}, "on_each_pair's_order": {"agree": 26, "disagree": 0, "too_close_to_tell": 2}, "mean_difference": 0.25, "mean_absolute_difference_as_percent_of_the_mean_size": 13.3, "mean_absolute_difference_in_changes_between_members_as_percent_of_their_mean_size": 11.1}, "ωB97M-V against r²SCAN+rVV10": {"on_each_member's_sign": {"agree": 8, "disagree": 0}, "on_each_pair's_order": {"agree": 26, "disagree": 0, "too_close_to_tell": 2}, "mean_difference": 0.104, "mean_absolute_difference_as_percent_of_the_mean_size": 5.5, "mean_absolute_difference_in_changes_between_members_as_percent_of_their_mean_size": 5.7}, "RPBE against r²SCAN+rVV10": {"on_each_member's_sign": {"agree": 8, "disagree": 0}, "on_each_pair's_order": {"agree": 23, "disagree": 2, "too_close_to_tell": 3}, "mean_difference": 0.37, "mean_absolute_difference_as_percent_of_the_mean_size": 25.3, "mean_absolute_difference_in_changes_between_members_as_percent_of_their_mean_size": 43.2}}}, {"quantity": "the energy of the whole removal from the bulk crystal, in eV", "methods_and_checks": ["A model of a step in thermal atomic layer etching. Materials and reagents are varied systematically, so this pair needn't be a known or workable etch. Each value is the energy of its equation's right side less the left, so a large positive one is a very unfavourable step. What isn't in square brackets is a gas. Each gas is the one written molecule, though some would condense or form dimers, as those of Al and Ga do strongly. Plane-wave PAW DFT, with no zero-point terms. Learned potentials proposed the structures, r²SCAN+rVV10 converged them, and any other method is a single point on those. RPBE has no dispersion term, so can put a state that dispersion binds, as it does a large adsorbed molecule, far too high. This sort missed our check against whether acetylacetone etches oxide powders continuously, a little or not at all, which tests only an order. Over 9 cases, the energy of an atom's whole removal from one flat face in r²SCAN+rVV10 put 7 of 20 like pairs (35%) in the measured order, where the mark was 75% and chance gives 50%. So these energies alone don't tell which oxides an acid etches. No other acid was tested. Split afterwards, 4 of 6 pairs of one valence were right, but only 3 of the other 14. The likely reason is that these energies lack the entropy of the gas that is used up, and so favour a metal that takes more ligands. With two or more ligands on the atom, one search alone can miss a far lower form. "], "members": [{"member": "bare Cr₂O₃(01-12)", "note": "[Cr's share of the crystal] + 3 CH₃COOH → Cr(CH₃COO)₃ + 1.5 H₂O. It doesn't depend on the face. Its own record lists a doubt.", "r²SCAN+rVV10": 0.5, "HSE06-D3(BJ)": 0.59, "rev-vdW-DF2": 0.51, "RPBE": 0.01, "ωB97M-V": 0.59}, {"member": "bare bixbyite In₂O₃(111)", "note": "[In's share of the crystal] + 3 CH₃COOH → In(CH₃COO)₃ + 1.5 H₂O. It doesn't depend on the face.", "r²SCAN+rVV10": 0.21, "HSE06-D3(BJ)": 0.34, "rev-vdW-DF2": 0.08, "RPBE": -0.43}, {"member": "bare bixbyite Sc₂O₃(111)", "note": "[Sc's share of the crystal] + 3 CH₃COOH → Sc(CH₃COO)₃ + 1.5 H₂O. It doesn't depend on the face.", "r²SCAN+rVV10": 0.56, "HSE06-D3(BJ)": 0.81, "rev-vdW-DF2": 0.51, "RPBE": 0.01, "ωB97M-V": 0.62}, {"member": "bare bixbyite Y₂O₃(111)", "note": "[Y's share of the crystal] + 3 CH₃COOH → Y(CH₃COO)₃ + 1.5 H₂O. It doesn't depend on the face.", "r²SCAN+rVV10": 0.38, "HSE06-D3(BJ)": 0.54, "rev-vdW-DF2": 0.34, "RPBE": -0.22, "ωB97M-V": 0.42}, {"member": "bare hexagonal La₂O₃(0001)", "note": "[La's share of the crystal] + 3 CH₃COOH → La(CH₃COO)₃ + 1.5 H₂O. It doesn't depend on the face.", "r²SCAN+rVV10": 0.09, "HSE06-D3(BJ)": 0.29, "rev-vdW-DF2": 0.05, "RPBE": -0.69, "ωB97M-V": 0.13}, {"member": "bare α-Al₂O₃(0001)", "note": "[Al's share of the crystal] + 3 CH₃COOH → Al(CH₃COO)₃ + 1.5 H₂O. It doesn't depend on the face. Its own record lists a doubt.", "r²SCAN+rVV10": 0.47, "HSE06-D3(BJ)": 0.71, "rev-vdW-DF2": 0.43, "RPBE": 0.02, "ωB97M-V": 0.55}, {"member": "bare β-Ga₂O₃(010)", "note": "[Ga's share of the crystal] + 3 CH₃COOH → Ga(CH₃COO)₃ + 1.5 H₂O. It doesn't depend on the face.", "r²SCAN+rVV10": 0.32, "HSE06-D3(BJ)": 0.47, "rev-vdW-DF2": 0.24, "RPBE": -0.16, "ωB97M-V": 0.42}]}]}